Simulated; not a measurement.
{"formula": "KNaCuSi4O10", "space_group": "P-1", "property": "band gap", "method": {"name": "HSE06, without phonons or spin–orbit coupling", "program": "dft", "known_error": "In our tests on nine magnetic oxides of copper, HSE06's gap was always wider than the measured one, by 1.4 eV on average."}, "notes": ["The least direct gap is taken within one spin.", "Excitations within a partly filled d shell can absorb light far below this gap.", "Coordinates of k are in the reciprocal axes of the conventional cell.", "The remaining notes are on the crystal's structure and ground state.", "r²SCAN can choose the wrong magnetic order, or give one to a crystal that really has none."], "caution": "The crystal's structure or ground state is in some doubt; see the notes after the results.", "structure": {"cell": {"a": 6.975, "b": 7.976, "c": 9.788, "alpha": 105.4, "beta": 99.36, "gamma": 114.07}, "sites": [["K", "2i", 0.1744, 0.2942, 0.4976], ["Na", "2i", 0.1653, 0.6255, 0.9084], ["Cu", "2i", 0.3307, 0.3665, 0.0866], ["Si", "2i", 0.0636, 0.8533, 0.223], ["Si", "2i", 0.3083, 0.6721, 0.357], ["Si", "2i", 0.3449, 0.1127, 0.7778], ["Si", "2i", 0.461, 0.7834, 0.7099], ["O", "2i", 0.055, 0.3044, 0.942], ["O", "2i", 0.0921, 0.066, 0.7057], ["O", "2i", 0.13, 0.7552, 0.3383], ["O", "2i", 0.2096, 0.453, 0.2428], ["O", "2i", 0.2819, 0.0526, 0.2433], ["O", "2i", 0.3253, 0.898, 0.7708], ["O", "2i", 0.3624, 0.6814, 0.528], ["O", "2i", 0.4216, 0.6079, 0.768], ["O", "2i", 0.462, 0.1688, 0.6533], ["O", "2i", 0.4646, 0.2828, 0.9374]], "relaxed_in": "r²SCAN", "starting_structure": "a measured one from the Crystallography Open Database"}, "values": {"band_gap_eV": 4.51, "gap_type": "between opposite spins", "valence_top_at": "zone-boundary point k = (0, 0.5, 0)", "conduction_bottom_at": "zone-boundary point k = (0.5, −0.5, 0.5)", "least_direct_gap_eV": 5.01, "least_direct_gap_at": "zone-boundary point k = (0.5, 0, 0)", "sizes_of_the_largest_moments_within_atomic_spheres_μB": {"Cu": 0.78}}, "ground_state": {"method": "r²SCAN", "program": "dft", "energy_above_hull_meV_per_atom": 1, "band_gap_eV": 2.07, "magnetic_order": "ferromagnetic", "kind_of_order_is_decided_in_this_method": false}, "notes_on_the_results": {"notes": ["The valence top is in the majority spin, and the conduction bottom in the other.", "The remaining notes are on the crystal's structure and ground state.", "The magnetic order is undecided, since the lowest states are too close to rank with confidence.", "The gap depends on the order: in r²SCAN and on the same k-points, another state, with opposed spins and no net moment, has a gap that is 0.09 eV wider."]}, "run_times": {"this_property": ["HSE06 single point with band energies (34 atoms, 18 k-points, bands at 8 k-points, spin-polarised): 1.9 min on 16 vCPUs (AMD EPYC)."]}}